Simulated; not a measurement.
{"formula": "AgVO3", "space_group": "C2/c", "property": "elastic stiffness", "method": {"name": "r²SCAN, from the stresses under strains of about 1% with the atoms relaxed, at 0 K", "program": "dft", "known_error": "In our tests of r²SCAN on semiconductors and insulators without moments, the bulk modulus was typically 6% from the measured one (167 crystals), and the shear modulus 4%, mostly too high (57)."}, "notes": ["The constants are the independent ones, in Voigt's notation, with x along a and y in the plane of a and b.", "The first three moduli are a polycrystal's, as Hill's means of Reuss's and Voigt's bounds, and they give the sound speeds and the Debye temperature. The hydrostatic bulk modulus is a single crystal's, in the limit of zero pressure. The minimum conductivity is Cahill's estimate of what vibrations alone would carry in the same solid fully disordered, at high temperature, and isn't the crystal's.", "An elastically stable crystal can still have unstable vibrations.", "The remaining notes are on the crystal's structure and ground state.", "r²SCAN puts Cu's and Ag's filled d levels too high, so such a compound's gap is typically 0.8 to 1.5 eV too narrow, and can close."], "caution": "Some of these results are doubtful; see the notes after them.", "values": {"bulk_modulus_GPa": 41.7, "shear_modulus_GPa": 9.8, "young_modulus_GPa": 27.2, "poisson_ratio": 0.39, "elastically_stable": true, "elastic_constants_GPa": {"C11": 49.7, "C12": 33.7, "C13": 46.6, "C22": 38.5, "C23": 34.3, "C33": 110, "C44": 8.0, "C55": 11.8, "C66": 11.7, "C15": 4.8, "C25": 4.1, "C35": 10.1, "C46": -5.4}, "density_g_per_cm3": 4.76, "hydrostatic_bulk_modulus_GPa": 35.8, "bulk_modulus_bounds_GPa": [35.8, 47.5], "shear_modulus_bounds_GPa": [7.6, 11.9], "universal_anisotropy_index": 3.1, "bulk_over_shear_modulus": 4.27, "young_moduli_along_x_y_z_GPa": [16.8, 15.5, 63.7], "linear_compressibilities_along_x_y_z_per_TPa": [6.01, 21.0, 0.97], "longitudinal_sound_speed_km_per_s": 3.39, "transverse_sound_speed_km_per_s": 1.43, "mean_sound_speed_km_per_s": 1.62, "debye_temperature_K": 198, "minimum_lattice_thermal_conductivity_W_per_m_K": 0.59}, "measured": ["Measured on AgVO3 (orthorhombic): density 5200 kg/m³.", "Measured on AgVO3 (orthorhombic): density 5200 kg/m³, or 5.2 g/cm³."], "structure": {"cell": {"a": 10.722, "b": 9.977, "c": 5.771, "beta": 110.77}, "sites": [["Ag", "4e", 0, 0.0881, 0.25], ["Ag", "4e", 0, 0.759, 0.25], ["V", "8f", 0.1849, 0.4167, 0.2339], ["O", "8f", 0.1305, 0.2628, 0.1414], ["O", "8f", 0.1492, 0.0815, 0.6573], ["O", "8f", 0.1313, 0.4674, 0.48]], "relaxed_in": "r²SCAN", "starting_structure": "a measured one from the Crystallography Open Database"}, "ground_state": {"method": "r²SCAN", "program": "dft", "energy_above_hull_meV_per_atom": 5, "magnetic_order": "none"}, "notes_on_the_results": {"notes": ["The crystal is so anisotropic that its polycrystal's shear modulus, and what follows from that, is only a rough guide.", "The remaining notes are on the crystal's structure and ground state.", "The crystal's relaxation moved far from the starting structure.", "The crystal lies 5 meV per atom above another structure of this formula, one from the Materials Project in space group Cm."]}, "run_times": {"this_property": ["r²SCAN relaxation in a fixed cell for the elastic constants, 9 runs (20 atoms, 75 k-points): from 12 s (1 step) to 32 s (6 steps) on 16 vCPUs (AMD EPYC), summing to 3.5 min."]}}